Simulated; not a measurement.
{"material": "amorphous Si₇₇Zr₁₅B₈ oxynitride with 55% N", "nominal_atomic_percent": {"B": 3.15, "N": 33.32, "O": 27.26, "Si": 30.35, "Zr": 5.91}, "how_its_cells_were_made": "The learned potential PET-MAD-S 1.6 cooled 6 melts of about 99 atoms (starting temperature 3600 to 4400 K) at 100 to 120 K/ps, with its pressure corrected to DFT's, to 45% of their starting temperature, and then to 300 K in a few ps. VASP, in r²SCAN+rVV10 without spin, then relaxed each glass's atoms and volume at 0 K. Springs kept the hot anions from pairing. So fast a quench leaves more disorder than a real glass has, and the composition may really crystallise or unmix.", "cell": "Number 3 of 6. One cell's values scatter about the glass's.", "atoms_in_the_cell": {"B": 3, "N": 33, "O": 27, "Si": 30, "Zr": 6}, "structure": {"method": "A learned potential's quench, last relaxed in r²SCAN+rVV10 by our DFT code.", "cubic_cell_side_angstrom": 10.854, "positions_angstrom": {"B": [[10.74, 5.77, 3.65], [9.71, 5.5, 7.59], [6.62, 3.47, 1.14]], "N": [[5.39, 10.32, 1.09], [10.12, 5.11, 2.42], [3.32, 6.14, 10.01], [7.3, 9.21, 8.21], [7.79, 3.5, 2.01], [1.16, 9.51, 4.32], [0.28, 6.49, 10.85], [5.94, 2.26, 0.67], [3.78, 2.53, 5.76], [4.07, 3.21, 9.1], [4.7, 1.25, 3.24], [2.88, 3.63, 3.66], [3.02, 7.96, 3.34], [7.21, 0.87, 2.73], [0.4, 7.04, 3.19], [10.19, 4.19, 7.77], [4.54, 5.58, 2.7], [9.96, 6.4, 6.5], [1.44, 6.77, 8.17], [5.44, 7.68, 4.77], [2.83, 9.87, 0.61], [9.53, 2.23, 3.96], [1.96, 1.08, 3.97], [10.3, 8.77, 7.48], [3.98, 5.76, 5.34], [1.66, 7.37, 5.82], [2.17, 4.61, 6.62], [3.57, 3.54, 0.73], [4.74, 8.86, 9.6], [8.79, 6.1, 8.68], [6.11, 6.8, 9.38], [1.54, 4.39, 9.78], [6.77, 6.31, 6.84]], "O": [[6.08, 10.43, 4.96], [1.41, 1.01, 10.23], [6.91, 4.16, 8.59], [5.58, 7.46, 1.3], [2.37, 0.2, 6.55], [4.23, 0.82, 9.96], [8.86, 1.89, 6.73], [6.93, 8.98, 2.86], [0.41, 2.77, 5.71], [7.34, 6.02, 2.65], [7.23, 8.9, 0.04], [1.96, 5.36, 1.8], [0.38, 4.91, 4.52], [9.41, 10.7, 9.13], [10.65, 0.34, 5.72], [9.38, 2.67, 10.11], [6.92, 2.35, 4.64], [0.62, 2.81, 1.5], [6.13, 4.72, 0.73], [8.57, 5.87, 0.45], [9.42, 8.25, 10.04], [0.82, 9.43, 9.77], [4.11, 6.92, 7.5], [7.16, 1.2, 8.72], [1.39, 2.43, 8.0], [0.61, 10.4, 1.55], [7.98, 8.66, 5.16]], "Si": [[0.54, 6.15, 1.67], [1.55, 6.09, 9.71], [7.9, 10.69, 8.63], [1.34, 10.41, 0.09], [6.17, 0.98, 4.15], [5.82, 0.96, 1.78], [6.59, 8.93, 4.43], [9.93, 1.77, 5.56], [6.46, 8.49, 9.5], [4.42, 7.17, 9.25], [6.32, 8.91, 1.39], [5.3, 6.64, 6.14], [9.48, 6.65, 10.22], [3.26, 4.14, 5.37], [0.38, 7.45, 6.99], [4.16, 6.86, 3.85], [3.21, 4.35, 10.06], [0.78, 3.66, 7.06], [2.54, 6.3, 6.82], [4.24, 10.14, 10.67], [7.07, 5.75, 8.44], [10.25, 9.27, 9.06], [1.33, 0.03, 5.27], [5.92, 5.95, 1.8], [1.55, 7.89, 4.2], [8.0, 2.3, 3.27], [3.4, 1.98, 4.12], [8.5, 5.11, 1.91], [3.3, 4.48, 2.16], [4.52, 2.41, 10.54]], "Zr": [[8.44, 2.9, 8.43], [0.47, 2.73, 10.4], [2.26, 10.14, 2.68], [8.45, 7.79, 6.82], [0.49, 3.17, 3.4], [3.17, 1.72, 7.65]]}}, "density": {"method": "The volume that VASP's r²SCAN+rVV10 gave after the learned potential's quench.", "known_error": "It was 4% from the measured density (root mean square) in 45 oxide glasses and dense films.", "g_per_cm3": 3.01}, "thermal_conductivity": {"method": "Calculated by the harmonic theory of Allen and Feldman, in r²SCAN+rVV10 without spin, by our plane-wave PAW DFT code. That relaxed the cell's atoms again at its volume, to 0.003 eV/Å, and found its force constants by perturbation theory, at 500 eV and Γ. They were interpolated to 4×4×4 wavevectors, with the long-ranged forces of the Born charges. A mode's diffusivity sums its couplings to the others by the heat flux, and we gave that sum's delta function a Gaussian's standard deviation of 1.7 meV, which is four spacings of the lower half of the modes. The modes have Bose–Einstein statistics, and the structure is frozen at every temperature. Anharmonicity, the long free paths of sound waves, any electrons' heat and a film's interfaces are left out.", "known_error": "It usually reads low, and it failed its check on films. For about 55 bulk oxide glasses at room temperature, it gave a median 0.8 of the measured value, and 0.65 to 1.1 for eight in ten. About a quarter of those were measured as diffusivities, which we multiplied by our own heat capacities. For 19 oxide and nitride films the median was 0.8 too, but that range was 0.5 to 1.6, and it predicted the changes between one laboratory's films no better than assuming none. In–Zn and In–Ga–Zn oxides read 0.45 to 0.75, and no oxide of Hf or Zr could be checked. Other temperatures are nearly unchecked, and the cold values can be much lower still, as Si₃N₄'s was at 100 K.", "at_300_k_w_per_m_k": 0.877, "along_x_y_and_z_at_300_k_w_per_m_k": [0.893, 0.9, 0.838], "by_temperature_w_per_m_k": {"100 K": 0.375, "150 K": 0.554, "200 K": 0.692, "250 K": 0.796, "300 K": 0.877, "400 K": 0.989, "500 K": 1.06, "600 K": 1.1}}, "dielectric_response": {"method": "Perturbation theory in r²SCAN+rVV10 by our DFT code, on a shifted 2×2×2 mesh, with the ions' part from the harmonic modes at Γ. One soft mode can dominate that part in a cell.", "known_error": "These weren't themselves checked against measurements. In 356 oxide cells both constants were a median 2% above those of a method in VASP, whose static constant erred by about 25% against measured oxides. That one was 1.6 to 1.8 times too high for five of nine films with much La or Zr, and only 0.4 to 0.6 of the four highest measured constants, those of Nb₂O₅, SrTa₂O₆, LaLuO₃ and a bismuth borate.", "electronic_dielectric_constant": 3.42, "static_dielectric_constant": 7.62, "mean_born_charges_e": {"B": 1.87, "N": -2.29, "O": -1.94, "Si": 3.19, "Zr": 4.46}}, "run_times": ["r²SCAN+rVV10 relaxation, perturbation theory with a field and Allen–Feldman sums in our DFT code (99 atoms): 421 s on 16 vCPUs (AMD EPYC)."]}